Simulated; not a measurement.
{"formula": "BaRu2Ge2", "space_group": "Fddd", "property": "surface energy and work function", "of": {"face": "(1 1 1)", "termination": "Ba, with Ge at 0.37 Å beneath it as cut"}, "method": {"name": "r²SCAN on a slab", "program": "dft", "known_error": "In our r²SCAN tests, work functions were 0.2 eV too low on average and up to 0.7 (37 faces of 16 crystals), and five elements' mean surface energies within 21% of measurement; compounds' are untested."}, "notes": ["The surface stress is rough: in our test on one face of a metal, it went from 0.8 to 1.9 N/m with the mesh and the thickness.", "The cut breaks 18.7 Ba–Ge (3.42 to 3.74 Å), 14.1 Ba–Ru (3.48 to 3.60 Å), 4.7 Ru–Ge (2.40 Å) and 2.3 Ru–Ru (3.10 Å) bonds per nm², for the two new faces together.", "The slab is bare and stoichiometric. A learned potential (PET-OMat) chose its cut and starting positions, from which r²SCAN relaxed it. A reconstruction may have been missed, and no other thickness was tried."], "structure": {"origin_choice": 2, "cell": {"a": 6.479, "b": 10.573, "c": 12.61}, "sites": [["Ba", "8a", 0.125, 0.125, 0.125], ["Ru", "16g", 0.125, 0.125, 0.5012], ["Ge", "16f", 0.125, 0.4487, 0.125]], "relaxed_in": "r²SCAN", "starting_structure": "a calculated one from the Materials Project", "slab": {"atoms": 30, "thickness_A": 15.2, "surface_cell": {"a": 6.2, "b": 7.09, "gamma": 103.8}}}, "values": {"surface_energy_J_per_m2": 1.08, "work_function_eV": 2.93, "tensile_surface_stress_averaged_over_directions_N_per_m": 1.1, "outer_atoms_move_out_from_slab_middle_A": {"Ba": -0.06}}, "ground_state": {"method": "r²SCAN", "program": "dft", "energy_above_hull_meV_per_atom": 0, "magnetic_order": "none"}, "run_times": {"this_property": ["The learned potential PET-OMat, first guess at the structure, which DFT may not use (10 atoms): 7 s on 4 vCPUs (AMD EPYC).", "The learned potential PET-OMat, screening and relaxations of candidate slabs, 3 runs (at most 112 atoms): from 55 s (1 face) to 2.3 min (13 faces) on 16 vCPUs, summing to 4.2 min.", "r²SCAN relaxation in a fixed cell, 4 runs (cell with vacuum): from 45 s (30 atoms, 36 k-points, 5 steps) to 64 s (40 atoms, 24 k-points, 7 steps) on 16 vCPUs (AMD EPYC), summing to 3.5 min.", "r²SCAN single point, 8 runs: from 22 s (10 atoms, 891 k-points) to 69 s (20 atoms, 495 k-points) on 16 vCPUs (AMD EPYC), summing to 6.8 min.", "Together these used 3.9 vCPU-hours.", "These runs were for 4 cuts of its faces together."]}}